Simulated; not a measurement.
{"formula": "BiSiTe3", "space_group": "P-31m", "property": "refractive index and optical absorption", "method": {"name": "r²SCAN+rVV10 by independent particles, moved to HSE06's gap, without excitons, local fields, phonons or spin–orbit coupling", "program": "dft", "known_error": "In our test on PbTe, whose gap spin–orbit coupling nearly closes, this method falsely made it a solar cell of 28% efficiency."}, "notes": ["Local fields would lower the index and the absorption most for light polarised perpendicular to its layers. In our tests on four layered semiconductors, that index less the one within the layers was 0.2 to 0.6 too high, so a large birefringence may be half the real one, and a small one many times too small or of the wrong sign. If p, d or f levels of Bi and Te form a band edge, spin–orbit coupling mixes them, which can brighten a weak or forbidden transition, though not one that parity forbids, and can shrink the spread between polarisations.", "The onsets share the error of HSE06's gap. In our tests on 56 compounds of Tl, Pb or Bi, HSE06 without spin–orbit coupling missed the measured gap by 0.5 eV on average, and was usually too wide.", "The remaining notes are on the crystal's structure and ground state.", "The ground state's two gaps alone don't show whether spin–orbit coupling has inverted the bands.", "Without spin–orbit coupling, the gap in r²SCAN+rVV10 of a compound of Pb, Bi or Po can be far wider than the real one, as it is in PbTe and Bi₂Te₃.", "With spin–orbit coupling a gap in r²SCAN+rVV10 is usually too narrow, unless the bands are inverted, so it needn't be nearer the real one than the gap without."], "caution": "Some of these results are doubtful; see the notes after them.", "values": {"refractive_index_at_long_wavelengths": 3.74, "electronic_permittivity": 14.0, "refractive_index_at_589_nm": 5.29, "refractive_index_at_589_nm_by_polarisation": {"across c": 5.59, "along c": 4.64}, "birefringence_at_long_wavelengths": 0.264, "birefringence_at_589_nm": 0.953, "abbe_number": null, "onset_of_direct_absorption_at_1_per_μm_eV": 1.55, "onset_above_band_gap_eV": 0.37, "onset_of_direct_absorption_at_10_per_μm_eV": 1.89, "direct_absorption_at_589_nm_per_μm": 21, "efficiency_of_an_ideal_solar_cell_0.5_μm_thick_by_direct_absorption_percent": 23.9}, "structure": {"cell": {"a": 7.294, "c": 7.307}, "sites": [["Bi", "2c", "1/3", "2/3", 0], ["Si", "2e", 0, 0, 0.1583], ["Te", "6k", 0.3265, 0, 0.2724]], "relaxed_in": "r²SCAN+rVV10", "starting_structure": "a calculated one, made by putting other elements into a structure from the Materials Project or the Crystallography Open Database and relaxing it with the learned potential PET-OMat"}, "ground_state": {"method": "r²SCAN+rVV10", "program": "dft", "energy_above_hull_meV_per_atom": 0, "magnetic_order": "none"}, "notes_on_the_results": {"notes": ["Spin–orbit coupling takes much of HSE06's gap, so this spectrum, which lacks it, may be far from the real one.", "Every transition is moved up by 0.22 eV, which makes the least direct gap 1.26 eV, as in HSE06. The band gap in HSE06 is 1.18 eV, and without phonons nothing is absorbed between the two.", "The transition across r²SCAN+rVV10's least direct gap, at A, is weak: its Kane energy 2|p|²/m is 0.95 eV, as a mean over polarisations (0.00 across c and 2.8 along c). The first transition at that point whose mean Kane energy is 1 eV or more lies 0.59 eV higher.", "Some polarisation reaches 1 per μm at 1.39 eV, and at 1.60 eV all of them do, a spread of 0.21 eV. By axis, it is first reached at 1.60 eV across c and 1.39 eV along c.", "Up to 8 eV, the mean ε₂, smoothed, has a peak of 26 at 2.8 eV.", "Light of 589 nm lies above the direct gap, so the index there is the real part of a complex one, which we haven't tested and which can change fast with the wavelength. The mean index doesn't rise from 656 nm to 486, where it is 5.08 and 5.04, so it has no Abbe number.", "Sunlight (AM1.5G) offers 40.9 mA/cm² above the band gap of 1.18 eV, of which a film 500 nm thick on a mirror, with no reflection at its front, absorbs 29.5. With only the radiative loss of a perfect absorber with that gap, a film's efficiency would be 23.9%.", "Spin–orbit coupling, which is left out, narrows the least direct gap by 0.91 eV, and may move the onsets by as much. A solar cell's efficiency could be far from this one.", "Spin–orbit coupling may invert these bands, which would make this spectrum's edge false."]}, "run_times": {"this_property": ["HSE06 single point with band energies (10 atoms, 4×4×4 k-mesh, bands at 2 k-points): 49 s on 16 vCPUs (AMD EPYC).", "r²SCAN+rVV10 single point with independent-particle optics, 2 runs (10 atoms, 4×4×4 k-mesh): 13 s (1 k-point for the optics, 17 empty bands) and 4.8 min (59 empty bands) on 4 vCPUs (AMD EPYC).", "Together these used 33 vCPU-minutes."]}}